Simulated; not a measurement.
{"material": "amorphous B₀.₈Ti₀.₂O₁.₁₆N₀.₂₉ on GaN", "family": "amorphous insulators on GaN and silicon carbide", "design": {"channel": "GaN", "host": "B", "guest": "Ti", "share": 0.2, "nitrogen": 0.2}, "what": "one cell of amorphous B₀.₈Ti₀.₂O₁.₁₆N₀.₂₉", "formula": "Ti11B44N16O64", "method": "Quenched from the melt with the learned potential PET-MAD, which also gave the vibrations, and relaxed with its cell in r²SCAN (our DFT code). The gap with vibrations is from one snapshot, so its difference from the gap at rest is noisy. A gap is at Γ. It passes over one filled level for every 20 anions, and up to as many empty ones that are spread over fewer than ten atoms. The optical permittivity is from r²SCAN in VASP.", "check_against_measurements": {"summary": "Barriers for holes were compared with 18 photoemission values from three groups, mostly of simple oxides on GaN. A change of insulator within one group's values was 0.63 eV off, against 1.03 eV for predicting no change, but among the metal oxides alone it was hardly better than predicting no change. Barriers for electrons failed the same check (1.6 eV off, no better than no change), and oxynitrides, the interface's own dipole and the other properties are unchecked.", "properties": {"barrier for holes": {"bar": "missed, with an error in a change of 0.63 eV, where 0.5 was allowed and predicting no change gives 1.03", "least_change_taken_as_resolved": "0.65 eV"}}, "failed": {"barrier for electrons": "an error in a change of 1.63 eV, against a bar of 0.50 and 1.60 for predicting no change"}}, "known_limit": "Against 12 measured cases on GaN and SiC, ten of this method's conduction edges were within about 0.8 eV, as often high as low. MgO's was about 3 eV too low, and that of an oxide of Al and Ti 1.5 eV too high. So a change in the barrier for electrons between insulators was no better than predicting none.", "caveats": ["By our own rule, a cell is partly crystallised if its cations' strongest Bragg peak is over half a perfect crystal's. Glassy ones have 0.15 to 0.4 of it, and some lie between.", "The hybrid's gaps of these glasses can miss those of real films by about 2 eV either way. Silica's is 9.9 eV against a measured 8.9 (Afanas'ev and Stesmans, 2000), and MgO's barriers on GaN are 2.3 eV for holes and 0.1 for electrons, against a measured 1.2 and 2.8 (Supardan and colleagues, 2019)."], "quench_ps": 14.1, "partly_crystallised": false, "density_g_cm3": 2.194, "optical_permittivity_zz": 2.975, "gap_ev": {"r2scan": 3.196, "hse06": 4.388, "dielectric_dependent_pbe0": 5.97, "dielectric_dependent_pbe0_with_vibrations": 5.841}, "cations": {"B": {"anions_around": 2.955, "median_bond_angstrom": 1.384}, "Ti": {"anions_around": 5.0, "median_bond_angstrom": 1.906}}, "largest_force_left_ev_angstrom": 0.032, "structure_from_learned_potential": {"lattice_angstrom": [[11.989, 0.0, 0.0], [0.0, 11.989, 0.0], [0.0, 0.0, 11.989]], "sites_fractional": [["O", 0.7632, 0.2216, 0.7122], ["B", 0.1008, 0.1222, 0.5711], ["O", 0.8204, 0.5273, 0.0152], ["O", 0.5896, 0.6449, 0.5977], ["B", 0.5171, 0.145, 0.8976], ["O", 0.2096, 0.0648, 0.8519], ["B", 0.8, 0.4071, 0.2909], ["B", 0.8443, 0.2435, 0.6144], ["O", 0.9017, 0.0854, 0.8701], ["O", 0.9583, 0.8343, 0.4857], ["Ti", 0.1025, 0.7787, 0.5688], ["N", 0.9845, 0.7973, 0.0866], ["N", 0.5112, 0.6617, 0.0222], ["N", 0.8184, 0.3521, 0.549], ["Ti", 0.9008, 0.224, 0.8183], ["O", 0.7633, 0.1774, 0.0888], ["B", 0.9769, 0.3603, 0.2132], ["Ti", 0.6471, 0.7689, 0.533], ["Ti", 0.5502, 0.752, 0.8881], ["O", 0.7773, 0.4725, 0.1994], ["B", 0.1411, 0.4899, 0.7399], ["O", 0.0304, 0.5172, 0.7733], ["B", 0.7971, 0.0714, 0.1141], ["O", 0.8612, 0.8951, 0.8622], ["Ti", 0.651, 0.2712, 0.8006], ["O", 0.5434, 0.0147, 0.7295], ["O", 0.4144, 0.5585, 0.6194], ["O", 0.8989, 0.3487, 0.2967], ["B", 0.9023, 0.075, 0.5003], ["O", 0.1615, 0.1932, 0.5049], ["N", 0.4667, 0.0402, 0.9156], ["O", 0.9497, 0.418, 0.117], ["B", 0.2228, 0.0977, 0.7427], ["O", 0.5621, 0.8765, 0.589], ["O", 0.6236, 0.3062, 0.511], ["B", 0.6361, 0.771, 0.2704], ["O", 0.8069, 0.03, 0.2234], ["B", 0.8488, 0.4739, 0.1099], ["B", 0.8991, 0.7912, 0.5798], ["O", 0.7821, 0.2825, 0.9158], ["B", 0.2337, 0.1636, 0.4211], ["B", 0.0889, 0.5325, 0.5555], ["O", 0.6831, 0.0937, 0.364], ["B", 0.788, 0.8143, 0.9004], ["B", 0.372, 0.226, 0.7635], ["B", 0.3193, 0.4205, 0.8232], ["O", 0.5905, 0.0685, 0.5472], ["O", 0.1814, 0.8575, 0.4486], ["O", 0.9211, 0.8483, 0.2932], ["O", 0.0285, 0.2865, 0.8924], ["N", 0.441, 0.3662, 0.4407], ["B", 0.5646, 0.9872, 0.6194], ["O", 0.5228, 0.8556, 0.0532], ["O", 0.2671, 0.4472, 0.4136], ["O", 0.1839, 0.7505, 0.1097], ["B", 0.11, 0.2828, 0.9592], ["O", 0.5108, 0.1815, 0.4038], ["B", 0.2085, 0.8022, 0.7853], ["Ti", 0.2176, 0.2664, 0.1954], ["B", 0.2224, 0.9512, 0.4259], ["B", 0.8651, 0.9903, 0.9243], ["B", 0.5059, 0.553, 0.0783], ["O", 0.9747, 0.7535, 0.6546], ["B", 0.4727, 0.631, 0.2615], ["O", 0.4809, 0.2216, 0.8076], ["O", 0.2068, 0.1108, 0.1739], ["O", 0.2635, 0.9909, 0.025], ["O", 0.7883, 0.7886, 0.5864], ["O", 0.3055, 0.3164, 0.7736], ["O", 0.5129, 0.9923, 0.3746], ["O", 0.9481, 0.2507, 0.6777], ["O", 0.2709, 0.6308, 0.9768], ["B", 0.581, 0.0802, 0.4278], ["B", 0.9483, 0.724, 0.0016], ["N", 0.2839, 0.2462, 0.3478], ["N", 0.8602, 0.9994, 0.4152], ["O", 0.0782, 0.3124, 0.2256], ["O", 0.3614, 0.9423, 0.2094], ["B", 0.098, 0.824, 0.1149], ["O", 0.1331, 0.094, 0.6766], ["O", 0.1185, 0.9331, 0.1505], ["N", 0.2249, 0.494, 0.8268], ["N", 0.6169, 0.1918, 0.938], ["N", 0.0158, 0.6498, 0.9404], ["O", 0.7226, 0.4019, 0.3726], ["O", 0.2406, 0.5691, 0.161], ["O", 0.1308, 0.6384, 0.5305], ["O", 0.013, 0.0637, 0.5296], ["O", 0.6836, 0.6077, 0.8964], ["B", 0.2397, 0.6082, 0.8711], ["O", 0.7174, 0.809, 0.198], ["B", 0.2279, 0.6497, 0.0817], ["N", 0.8262, 0.7274, 0.975], ["B", 0.5272, 0.2841, 0.4494], ["B", 0.7213, 0.3523, 0.4764], ["O", 0.4756, 0.1025, 0.1548], ["O", 0.4469, 0.6171, 0.3726], ["O", 0.4602, 0.8577, 0.8253], ["O", 0.5064, 0.6372, 0.7796], ["B", 0.1971, 0.0103, 0.1242], ["O", 0.1909, 0.2768, 0.0238], ["O", 0.8339, 0.1522, 0.541], ["O", 0.1845, 0.8437, 0.6828], ["O", 0.158, 0.4737, 0.6311], ["O", 0.6804, 0.8241, 0.8668], ["Ti", 0.5569, 0.5088, 0.8813], ["B", 0.777, 0.0441, 0.3377], ["B", 0.0166, 0.5834, 0.8579], ["O", 0.2215, 0.6888, 0.7919], ["B", 0.502, 0.6149, 0.664], ["O", 0.3273, 0.1348, 0.7122], ["B", 0.9067, 0.4233, 0.5336], ["B", 0.5217, 0.7509, 0.1019], ["B", 0.328, 0.3491, 0.3983], ["N", 0.4418, 0.5461, 0.1812], ["N", 0.5347, 0.7277, 0.2207], ["N", 0.267, 0.049, 0.4029], ["B", 0.2298, 0.973, 0.9136], ["B", 0.4897, 0.9692, 0.8209], ["O", 0.3128, 0.3849, 0.1734], ["N", 0.8322, 0.9873, 0.0393], ["B", 0.7206, 0.2127, 0.9889], ["N", 0.9866, 0.4927, 0.5193], ["Ti", 0.408, 0.0596, 0.2964], ["Ti", 0.852, 0.866, 0.1561], ["Ti", 0.3941, 0.5146, 0.471], ["O", 0.4173, 0.4495, 0.8663], ["B", 0.3302, 0.4962, 0.1722], ["B", 0.7723, 0.6184, 0.9649], ["O", 0.6568, 0.7667, 0.3825], ["Ti", 0.4319, 0.9859, 0.0767], ["B", 0.9139, 0.8956, 0.3935], ["O", 0.5582, 0.4654, 0.0286], ["O", 0.6296, 0.415, 0.7857], ["O", 0.2179, 0.8659, 0.8805]]}, "structure_after_r2scan": {"lattice_angstrom": [[12.014, -0.167, 0.067], [-0.167, 12.01, 0.098], [0.067, 0.098, 11.807]], "sites_fractional": [["O", 0.7579, 0.2297, 0.71], ["B", 0.1005, 0.1285, 0.572], ["O", 0.8141, 0.5182, 0.995], ["O", 0.5834, 0.6477, 0.6128], ["B", 0.5086, 0.1346, 0.8906], ["O", 0.1862, 0.0489, 0.857], ["B", 0.7982, 0.4239, 0.2855], ["B", 0.8401, 0.2516, 0.6115], ["O", 0.9024, 0.0905, 0.8651], ["O", 0.9601, 0.8457, 0.4975], ["Ti", 0.1078, 0.7801, 0.5728], ["N", 0.982, 0.7952, 0.0836], ["N", 0.5067, 0.6554, 0.0325], ["N", 0.8164, 0.3589, 0.5429], ["Ti", 0.8955, 0.2306, 0.8173], ["O", 0.7491, 0.1669, 0.088], ["B", 0.9665, 0.3586, 0.2037], ["Ti", 0.6537, 0.7638, 0.5386], ["Ti", 0.5593, 0.7453, 0.8947], ["O", 0.7806, 0.488, 0.1903], ["B", 0.1461, 0.4912, 0.7361], ["O", 0.0374, 0.5234, 0.7678], ["B", 0.797, 0.0682, 0.1133], ["O", 0.8708, 0.8968, 0.8622], ["Ti", 0.6425, 0.272, 0.798], ["O", 0.5459, 0.011, 0.7235], ["O", 0.4137, 0.5437, 0.6311], ["O", 0.8903, 0.3582, 0.2917], ["B", 0.8995, 0.0828, 0.5013], ["O", 0.1782, 0.1909, 0.5123], ["N", 0.4618, 0.0263, 0.9076], ["O", 0.9402, 0.4113, 0.1026], ["B", 0.2045, 0.0911, 0.7496], ["O", 0.5782, 0.8813, 0.5771], ["O", 0.6217, 0.312, 0.5025], ["B", 0.6475, 0.7632, 0.2737], ["O", 0.8104, 0.0285, 0.2252], ["B", 0.8454, 0.4736, 0.095], ["B", 0.9031, 0.7918, 0.5899], ["O", 0.7728, 0.2777, 0.9155], ["B", 0.2402, 0.1663, 0.4181], ["B", 0.0943, 0.5338, 0.5507], ["O", 0.6908, 0.1073, 0.3604], ["B", 0.7954, 0.814, 0.8986], ["B", 0.3619, 0.2181, 0.7631], ["B", 0.3152, 0.4111, 0.8271], ["O", 0.5908, 0.0767, 0.5417], ["O", 0.1807, 0.8644, 0.4478], ["O", 0.9309, 0.8573, 0.3006], ["O", 0.0203, 0.2998, 0.8917], ["N", 0.4372, 0.3643, 0.4392], ["B", 0.5716, 0.9898, 0.6121], ["O", 0.5285, 0.849, 0.0531], ["O", 0.2693, 0.4519, 0.4103], ["O", 0.1825, 0.758, 0.0985], ["B", 0.1042, 0.2894, 0.9545], ["O", 0.5127, 0.185, 0.3928], ["B", 0.2247, 0.7985, 0.788], ["Ti", 0.208, 0.271, 0.1905], ["B", 0.2267, 0.9569, 0.4233], ["B", 0.8713, 0.9926, 0.9224], ["B", 0.5021, 0.5489, 0.0944], ["O", 0.9806, 0.7508, 0.661], ["B", 0.4754, 0.6316, 0.2755], ["O", 0.4721, 0.2133, 0.8021], ["O", 0.2073, 0.1132, 0.1708], ["O", 0.2691, 0.9912, 0.0272], ["O", 0.7927, 0.7805, 0.5985], ["O", 0.3008, 0.3112, 0.7696], ["O", 0.5248, 0.9943, 0.3677], ["O", 0.9437, 0.2613, 0.675], ["O", 0.267, 0.6164, 0.9858], ["B", 0.5867, 0.0881, 0.4206], ["B", 0.9499, 0.7185, 0.9981], ["N", 0.2778, 0.2539, 0.3408], ["N", 0.8557, 0.0019, 0.4215], ["O", 0.0637, 0.3053, 0.2154], ["O", 0.3681, 0.9345, 0.212], ["B", 0.0953, 0.826, 0.1089], ["O", 0.115, 0.098, 0.683], ["O", 0.114, 0.9364, 0.1434], ["N", 0.2281, 0.4898, 0.825], ["N", 0.6059, 0.1842, 0.9347], ["N", 0.0206, 0.6439, 0.9445], ["O", 0.7221, 0.425, 0.3709], ["O", 0.2418, 0.5906, 0.1811], ["O", 0.1358, 0.643, 0.5301], ["O", 0.0126, 0.0814, 0.5178], ["O", 0.6716, 0.6125, 0.8983], ["B", 0.2428, 0.6014, 0.8756], ["O", 0.729, 0.8012, 0.1977], ["B", 0.2261, 0.655, 0.087], ["N", 0.8314, 0.7195, 0.9626], ["B", 0.5255, 0.2867, 0.4421], ["B", 0.7196, 0.3638, 0.4714], ["O", 0.4803, 0.0959, 0.1444], ["O", 0.4547, 0.6204, 0.39], ["O", 0.4725, 0.844, 0.8177], ["O", 0.495, 0.6254, 0.7944], ["B", 0.1953, 0.0146, 0.1202], ["O", 0.188, 0.2753, 0.0134], ["O", 0.8312, 0.1575, 0.5424], ["O", 0.1948, 0.8418, 0.6856], ["O", 0.1629, 0.4745, 0.6257], ["O", 0.6868, 0.8271, 0.8711], ["Ti", 0.5447, 0.5002, 0.8959], ["B", 0.7795, 0.0482, 0.3391], ["B", 0.0207, 0.5833, 0.8568], ["O", 0.2294, 0.6852, 0.7963], ["B", 0.4967, 0.6069, 0.678], ["O", 0.3121, 0.1247, 0.7212], ["B", 0.9091, 0.4273, 0.5258], ["B", 0.5239, 0.7458, 0.1079], ["B", 0.3254, 0.3529, 0.393], ["N", 0.4369, 0.545, 0.1998], ["N", 0.5423, 0.7248, 0.2281], ["N", 0.2755, 0.0541, 0.3982], ["B", 0.2368, 0.9677, 0.9156], ["B", 0.4925, 0.9568, 0.8141], ["O", 0.2899, 0.4002, 0.1669], ["N", 0.8408, 0.9892, 0.0397], ["B", 0.7092, 0.2043, 0.9867], ["N", 0.9941, 0.4928, 0.511], ["Ti", 0.4174, 0.0547, 0.2904], ["Ti", 0.8617, 0.8697, 0.1621], ["Ti", 0.3943, 0.5102, 0.4794], ["O", 0.4091, 0.4309, 0.8848], ["B", 0.3207, 0.5078, 0.1852], ["B", 0.7698, 0.6154, 0.9543], ["O", 0.6708, 0.7546, 0.3866], ["Ti", 0.4357, 0.976, 0.0722], ["B", 0.9161, 0.903, 0.4015], ["O", 0.5531, 0.4612, 0.0467], ["O", 0.6207, 0.4154, 0.7949], ["O", 0.2482, 0.862, 0.8811]]}, "run_times": ["r²SCAN and HSE06 on the channel's crystal in our DFT code (4 atoms): 11 s on 16 vCPUs (Intel Xeon).", "melt, quench and vibrations of the glass with PET-MAD, 6 runs (135 atoms): 2,912 to 3,465 s each on 4 vCPUs (AMD EPYC).", "r²SCAN relaxation of the glass in our DFT code, 6 runs (135 atoms): 243 to 1,146 s each on 16 vCPUs (AMD EPYC, Intel Xeon).", "levels of the glass in our DFT code, once with HSE06 and twice with dielectric-dependent PBE0, 6 runs (135 atoms): 278 to 754 s each on 16 vCPUs (AMD EPYC, Intel Xeon).", "melt and quench of the insulator on the channel with PET-MAD, 10 runs (311 atoms): 881 to 1,618 s each on 16 vCPUs (AMD EPYC, Intel Xeon).", "r²SCAN relaxation of the stack in our DFT code, 10 runs (401 atoms): 342 to 1,033 s each on 16 vCPUs (AMD EPYC, Intel Xeon)."]}